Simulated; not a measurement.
{"formula": "BaHfF6", "space_group": "Fm-3m", "property": "spin–orbit splittings at the band edges", "method": {"name": "r²SCAN with spin–orbit coupling", "program": "dft", "known_error": "In our tests on 11 semiconductors with no atom heavier than tellurium, r²SCAN's split-off energies were typically 5% under the measured ones (in Carrier and Wei, arXiv:cond-mat/0403409), while its gaps are usually too narrow, and its spin splittings have had only one test against measurement (Sakano et al., arXiv:1205.3005)."}, "notes": ["The bands, and so the gap, were made self-consistent with spin–orbit coupling, with no atom moved.", "The crystal has an inversion, which with time reversal keeps every level twofold, so no band's spins are split.", "The remaining notes are on the crystal's structure and ground state.", "The gap of a halide in r²SCAN is typically 25 to 35% too narrow, by our tests."], "structure": {"cell": {"a": 9.202}, "sites": [["Ba", "4a", 0, 0, 0], ["Hf", "4b", 0.5, 0.5, 0.5], ["F", "24e", 0.2822, 0, 0]], "relaxed_in": "r²SCAN", "starting_structure": "a calculated one from the Open Quantum Materials Database"}, "values": {"r²SCAN_gap_without_the_coupling_eV": 7.94, "r²SCAN_gap_with_the_coupling_eV": 7.93, "valence_top_at": "Γ", "conduction_bottom_at": "Γ", "valence_split_off_energy_eV": 0.031, "valence_spin_splitting_meV": 0, "valence_spin_splitting_coefficient_α_eV_Å": 0, "conduction_spin_splitting_meV": 0, "conduction_spin_splitting_coefficient_α_eV_Å": 0}, "ground_state": {"method": "r²SCAN", "program": "dft", "energy_above_hull_meV_per_atom": 74, "magnetic_order": "none"}, "notes_on_the_results": {"notes": ["Without the coupling, the valence edge at Γ is a threefold level. With it, the edge there is fourfold, counting spins, and a twofold level lies 31 meV lower, which is the split-off energy.", "Without the coupling, the conduction edge isn't a threefold level that lies clear of the other bands, so it gets no split-off energy.", "The remaining notes are on the crystal's structure and ground state.", "The crystal lies 74 meV per atom above another structure of this formula, one built by analogy with a form of BaZrF₆, in space group P2_1/c."]}, "run_times": {"this_property": ["r²SCAN+SOC single point with band energies (8 atoms, 4×4×4 k-mesh, with a search for the band edges over many further k-points): 7 s on 16 vCPUs (Intel Xeon)."]}}